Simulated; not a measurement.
{"formula": "Na2TiGeO5", "space_group": "P4/nmm", "property": "band gap", "method": {"name": "HSE06, without phonons or spin–orbit coupling, but for the values that name the coupling", "program": "dft"}, "structure": {"origin_choice": 2, "cell": {"a": 6.643, "c": 5.139}, "sites": [["Na", "4d", 0, 0, 0], ["Ti", "2c", 0.25, 0.25, 0.4272], ["Ge", "2b", 0.75, 0.25, 0.5], ["O", "2c", 0.25, 0.25, 0.7591], ["O", "8i", 0.25, 0.534, 0.3047]], "relaxed_in": "r²SCAN", "starting_structure": "a measured one from the Crystallography Open Database"}, "values": {"band_gap_eV": 5.33, "gap_type": "indirect", "valence_top_at": "Z", "conduction_bottom_at": "M", "least_direct_gap_eV": 5.51, "least_direct_gap_at": "Z", "band_gap_with_spin_orbit_eV": 5.33}, "ground_state": {"method": "r²SCAN", "program": "dft", "energy_above_hull_meV_per_atom": 0, "band_gap_eV": 3.86, "magnetic_order": "none"}, "notes_on_the_results": {"notes": ["Spin–orbit coupling doesn't change the gap in r²SCAN on this structure, and so is taken not to change HSE06's."], "on_the_method": {"known_error": "In our tests on 35 oxides of early transition metals to which it gave over 4 eV, HSE06's gap was always wider than the measured one, mostly an edge of absorption, by 1.0 eV on average."}}, "run_times": {"this_property": ["HSE06 single point with band energies (18 atoms, 36 k-points, bands at 4 k-points): 20 s on 16 vCPUs (AMD EPYC).", "r²SCAN+SOC single point with band energies (18 atoms, 48 k-points, with a search for the band edges over many further k-points): 13 s on 16 vCPUs (AMD EPYC).", "Together these used 8.8 vCPU-minutes.", "Of these, the runs added for a study of the band edges with spin–orbit coupling (methods run: r²SCAN+SOC) used 3.5 vCPU-minutes.", "A calculation may also rest on runs that weren't added for it."]}}